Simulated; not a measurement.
{"material": "amorphous SiO₂/largely crystalline HfO₂ with an oxide layer of 50% Ba and 50% V", "family": "dipole layers between amorphous silica and largely crystalline hafnia", "design": {"dopant": "Ba", "codopant": "V", "share": 50}, "added_cations_1e14_per_cm2": {"Ba": 3.63, "V": 3.63}, "method": "Learned potentials made this structure. NEP89 quenched the two films, and PET-MAD relaxed them, and then, with every mass set to 25 u, melted the middle of the stack at 5000 K, held it at 3200 K for 4.5 ps, cooled it to 1400 K in 9 ps and then to 100 K, and relaxed it. r²SCAN at 500 eV (PAW, Γ point, dipole correction) then relaxed it for up to 12 steps, towards 0.12 eV/Å. Atoms tagged 0 stayed where the potentials put them, and those tagged 2 moved as one body. The undoped stacks' and crystalline oxides' values were calculated beforehand in the DFT code, with the same PAW files. A threshold shift is the vacuum step of a blank, which is the same stack with a layer of HfO₂, less this stack's.", "check_against_measurements": "This method missed its check: for six elements, differences between mean shifts were 0.32 V off, where 0.25 was allowed and predicting no change gives 0.44. That supports a large change's direction, and not its size. The other quantities are unchecked. No measured shift was compared for Ba. No measured shift was compared for V.", "limits": "There is no silicon channel, gate metal or fixed charge, and the layer was put at the interface by hand. The potentials have no explicit long-range electrostatics. PET-MAD's energies favour large dipoles more than r²SCAN's do, so it probably exaggerates differences between layers. The slab's free faces can set its gap. The melt's height is fixed by an assumed volume for each oxide, which the added thickness mostly repeats.", "note": "This is one small glass. Its step scatters from glass to glass by 0.6 to 1.2 V, depending on the layer, so only the mean of many is a prediction. A state's shares are as the DFT code divides it among the atoms, and another division would give other shares.", "zero_of_the_shifts": "The blank only adds HfO₂ to HfO₂, which should shift nothing, yet its vacuum step lies 0.26 ± 0.05 V from that of the stack with no layer, for an unknown cause. So the zero of these shifts is unsure by about that much, and those from the blank were mostly more negative than the measured ones.", "threshold_shift_of_all_cells_V": {"mean": -0.621, "standard_error": 0.083, "cells": 127, "mean_from_the_stack_with_no_layer": -0.362}, "r2SCAN": {"vacuum_step_hafnia_less_silica_eV": -2.058, "slab_gap_eV": 1.849, "highest_filled_state_shares": {"O": 0.94, "Si": 0.05, "Hf": 0.0, "V": 0.01, "Ba": 0.01}, "lowest_empty_state_shares": {"O": 0.25, "Si": 0.0, "Hf": 0.02, "V": 0.73, "Ba": 0.0}, "threshold_shift_V": 0.44, "largest_force_left_eV_per_angstrom": 0.087, "dopants": {"Ba": {"effective_coordination_number": 6.24, "oxygen_bond_angstrom": 2.741, "share_of_its_oxygens_on_Si": 0.46, "share_of_its_oxygens_on_Hf": 0.46}, "V": {"effective_coordination_number": 3.67, "oxygen_bond_angstrom": 1.712, "share_of_its_oxygens_on_Si": 0.19, "share_of_its_oxygens_on_Hf": 0.5}}, "Si_O_Si_bridges": 45, "oxygens_on_one_Si": 7, "O_O_bonds": 0}, "structure_from_the_learned_potentials": {"cell_angstrom": [10.5, 10.5, 30.0], "elements": "O O O O O O Si Si O Si Si O Si Si O O O Si O O O O O Si O Si O O O O O O Si O O Si Si Si O Si O O O O Si O O O Si O O Si Si Si O Si O O O Si O Si O O O Si O O O Si O O O Hf O Hf O O Hf O O O O O Hf Hf O O O O O O Hf O Hf O O O O Hf O O O O O O Hf Hf Hf Hf O O Hf O O O Hf Hf O O O Hf O O O Hf Hf Hf O Hf O O O Hf Hf O O Hf O O O O O Hf V O O Ba V O O O O O O Ba O V O Ba O O O O Ba V", "tags": "0100101101011100000011111000011001011101100101010000111000100011111111112112211222121222121121121111222111121211222221222121222221211211121121111111111111111111111111", "positions_angstrom": [[6.141, 8.973, 7.457], [10.36, 5.351, 14.413], [9.391, 1.949, 9.217], [10.166, 5.298, 6.411], [0.803, 7.742, 10.049], [6.963, 2.756, 8.57], [8.332, 3.219, 9.355], [10.008, 0.157, 12.491], [1.742, 6.793, 5.639], [4.9, 8.378, 10.226], [8.683, 5.002, 7.017], [8.882, 0.37, 11.333], [10.428, 5.479, 12.789], [3.719, 9.29, 12.555], [5.403, 3.307, 6.612], [3.148, 7.397, 7.816], [1.824, 9.548, 8.14], [3.17, 6.574, 6.411], [3.683, 3.306, 8.59], [4.172, 9.455, 9.206], [6.103, 7.466, 9.682], [5.067, 1.527, 16.111], [0.029, 9.127, 12.294], [3.565, 3.255, 10.183], [4.038, 7.014, 10.642], [0.199, 6.823, 6.161], [8.494, 9.266, 6.733], [4.538, 7.1, 5.683], [6.724, 8.22, 5.162], [4.337, 2.031, 11.005], [2.707, 2.778, 12.9], [7.877, 6.436, 6.796], [0.592, 8.653, 8.727], [1.97, 2.952, 10.474], [10.077, 9.801, 9.21], [9.025, 0.415, 9.697], [1.057, 8.083, 11.595], [6.907, 5.069, 14.83], [7.638, 0.006, 8.971], [7.733, 4.875, 11.848], [2.445, 8.88, 11.657], [3.407, 5.007, 6.663], [8.854, 4.558, 8.59], [0.479, 4.047, 12.283], [5.357, 8.448, 6.1], [9.079, 5.829, 11.969], [4.016, 9.436, 6.442], [5.062, 9.209, 11.643], [8.147, 7.855, 5.951], [7.968, 3.675, 6.332], [6.979, 1.038, 6.624], [7.304, 10.127, 7.445], [4.017, 1.841, 12.58], [5.248, 5.935, 10.083], [3.869, 3.85, 15.177], [4.506, 4.257, 7.578], [0.11, 7.644, 7.563], [5.345, 5.358, 8.492], [7.53, 4.5, 13.42], [3.329, 9.028, 7.89], [9.567, 7.525, 5.183], [6.842, 2.643, 6.96], [8.112, 3.571, 10.924], [5.234, 2.229, 13.561], [3.528, 0.349, 13.009], [5.056, 2.858, 15.078], [4.179, 4.633, 10.739], [9.678, 0.175, 14.103], [6.434, 5.533, 11.206], [1.364, 2.748, 11.963], [1.012, 6.686, 12.456], [0.613, 1.329, 12.222], [10.332, 3.588, 24.836], [3.416, 9.171, 19.414], [10.347, 5.302, 21.042], [10.33, 10.279, 23.311], [5.081, 9.16, 23.024], [6.91, 8.145, 17.5], [5.146, 6.494, 20.644], [5.08, 6.438, 22.824], [5.081, 3.909, 23.014], [6.828, 3.589, 24.834], [3.424, 2.554, 21.078], [8.58, 9.164, 23.018], [5.097, 1.343, 20.693], [6.83, 5.027, 23.305], [10.333, 6.395, 24.776], [10.328, 1.145, 24.788], [6.679, 2.451, 20.438], [1.579, 9.159, 23.019], [6.903, 5.378, 21.163], [3.261, 5.266, 21.197], [1.58, 7.686, 24.408], [1.719, 5.444, 19.035], [3.256, 3.979, 19.623], [8.581, 3.914, 23.022], [6.748, 10.489, 21.222], [7.674, 0.273, 16.132], [8.831, 8.038, 19.04], [6.797, 9.097, 19.272], [5.088, 1.188, 22.827], [8.58, 6.441, 22.822], [3.327, 8.835, 24.838], [1.638, 10.472, 19.236], [4.873, 5.092, 19.193], [8.471, 10.494, 19.252], [10.34, 4.214, 19.159], [1.58, 2.44, 24.413], [8.581, 6.619, 20.671], [5.08, 7.688, 24.411], [10.152, 9.908, 17.054], [0.105, 7.05, 16.912], [10.332, 5.025, 23.305], [3.331, 6.392, 24.78], [1.585, 6.436, 22.822], [10.329, 8.836, 24.835], [3.33, 10.273, 23.31], [10.302, 9.467, 19.362], [6.83, 6.395, 24.779], [6.831, 8.837, 24.837], [8.581, 1.194, 22.827], [1.732, 1.304, 20.731], [1.582, 3.907, 23.018], [3.673, 8.458, 13.909], [3.332, 3.586, 24.835], [3.331, 5.025, 23.305], [8.58, 7.691, 24.407], [5.082, 2.441, 24.409], [3.333, 1.144, 24.779], [8.335, 1.327, 20.745], [1.576, 1.187, 22.83], [1.699, 7.946, 18.866], [3.276, 7.79, 20.944], [6.831, 10.279, 23.312], [8.546, 7.07, 17.169], [10.451, 7.986, 20.859], [2.723, 7.491, 16.44], [8.581, 2.441, 24.414], [3.353, 10.48, 21.111], [10.338, 0.315, 21.069], [6.835, 1.146, 24.787], [1.405, 2.908, 19.55], [5.189, 10.478, 19.171], [1.578, 6.76, 20.716], [9.033, 10.009, 15.716], [8.729, 5.582, 18.866], [7.879, 5.589, 16.045], [3.61, 5.654, 13.416], [0.439, 4.253, 15.752], [3.636, 9.911, 17.314], [8.589, 8.375, 15.457], [4.325, 2.338, 18.752], [6.445, 3.617, 15.511], [9.974, 3.933, 17.171], [4.988, 7.928, 19.173], [6.908, 3.704, 18.16], [1.821, 5.043, 16.503], [1.679, 6.674, 17.368], [9.193, 2.803, 19.761], [5.763, 8.723, 15.354], [0.791, 2.849, 15.1], [5.831, 6.203, 14.546], [6.902, 7.803, 20.773], [2.533, 1.678, 16.875], [1.868, 9.991, 15.361], [3.943, 1.148, 17.413]]}, "structure_after_r2SCAN": {"cell_angstrom": [10.5, 10.5, 30.0], "elements": "O O O O O O Si Si O Si Si O Si Si O O O Si O O O O O Si O Si O O O O O O Si O O Si Si Si O Si O O O O Si O O O Si O O Si Si Si O Si O O O Si O Si O O O Si O O O Si O O O Hf O Hf O O Hf O O O O O Hf Hf O O O O O O Hf O Hf O O O O Hf O O O O O O Hf Hf Hf Hf O O Hf O O O Hf Hf O O O Hf O O O Hf Hf Hf O Hf O O O Hf Hf O O Hf O O O O O Hf V O O Ba V O O O O O O Ba O V O Ba O O O O Ba V", "tags": "0100101101011100000011111000011001011101100101010000111000100011111111112112211222121222121121121111222111121211222221222121222221211211121121111111111111111111111111", "positions_angstrom": [[6.141, 8.973, 7.457], [10.318, 5.488, 14.31], [9.391, 1.949, 9.217], [10.166, 5.298, 6.411], [0.816, 7.772, 10.061], [6.963, 2.756, 8.57], [8.341, 3.214, 9.341], [10.003, 0.272, 12.442], [1.742, 6.793, 5.639], [4.908, 8.379, 10.213], [8.683, 5.002, 7.017], [8.856, 0.402, 11.31], [10.466, 5.599, 12.691], [3.728, 9.357, 12.504], [5.403, 3.307, 6.612], [3.148, 7.397, 7.816], [1.824, 9.548, 8.14], [3.17, 6.574, 6.411], [3.683, 3.306, 8.59], [4.172, 9.455, 9.206], [6.104, 7.476, 9.657], [5.166, 1.644, 15.944], [0.079, 9.253, 12.315], [3.582, 3.274, 10.171], [4.05, 7.016, 10.643], [0.199, 6.823, 6.161], [8.494, 9.266, 6.733], [4.538, 7.1, 5.683], [6.724, 8.22, 5.162], [4.33, 2.017, 10.949], [2.738, 2.796, 12.868], [7.877, 6.436, 6.796], [0.592, 8.653, 8.727], [1.985, 3.015, 10.446], [10.077, 9.801, 9.21], [9.026, 0.417, 9.678], [1.086, 8.21, 11.579], [6.979, 5.196, 14.698], [7.638, 0.006, 8.971], [7.807, 4.929, 11.76], [2.46, 9.046, 11.559], [3.407, 5.007, 6.663], [8.854, 4.558, 8.59], [0.584, 4.177, 12.248], [5.357, 8.448, 6.1], [9.148, 5.9, 11.81], [4.016, 9.436, 6.442], [5.089, 9.209, 11.631], [8.147, 7.855, 5.951], [7.968, 3.675, 6.332], [6.979, 1.038, 6.624], [7.304, 10.127, 7.445], [4.068, 1.899, 12.535], [5.272, 5.945, 10.064], [3.926, 3.96, 15.117], [4.506, 4.257, 7.578], [0.11, 7.644, 7.563], [5.345, 5.358, 8.492], [7.657, 4.603, 13.34], [3.329, 9.028, 7.89], [9.567, 7.525, 5.183], [6.842, 2.643, 6.96], [8.156, 3.577, 10.909], [5.302, 2.407, 13.432], [3.673, 0.404, 13.042], [5.133, 2.999, 14.962], [4.225, 4.632, 10.746], [9.626, 0.38, 14.03], [6.481, 5.552, 11.151], [1.396, 2.832, 11.934], [1.053, 6.819, 12.445], [0.601, 1.438, 12.156], [10.375, 3.814, 24.6], [3.439, 9.372, 19.19], [10.407, 5.517, 20.827], [10.373, 10.504, 23.075], [5.124, 9.386, 22.788], [6.938, 8.229, 17.304], [5.19, 6.727, 20.417], [5.123, 6.664, 22.589], [5.124, 4.134, 22.779], [6.872, 3.815, 24.598], [3.468, 2.777, 20.852], [8.623, 9.389, 22.782], [5.141, 1.573, 20.458], [6.873, 5.253, 23.069], [10.376, 6.62, 24.54], [10.371, 1.371, 24.552], [6.73, 2.676, 20.257], [1.622, 9.384, 22.783], [6.95, 5.609, 20.92], [3.298, 5.478, 20.964], [1.623, 7.912, 24.172], [1.769, 5.665, 18.804], [3.313, 4.193, 19.388], [8.624, 4.139, 22.786], [6.774, 10.704, 20.979], [7.622, 0.344, 16.078], [8.879, 8.272, 18.811], [6.847, 9.309, 19.007], [5.131, 1.413, 22.591], [8.623, 6.666, 22.586], [3.37, 9.06, 24.602], [1.685, 10.704, 19.001], [4.901, 5.35, 18.966], [8.506, 10.72, 19.022], [10.391, 4.414, 18.969], [1.623, 2.665, 24.177], [8.636, 6.863, 20.446], [5.123, 7.913, 24.175], [10.169, 10.09, 16.91], [0.2, 7.301, 16.654], [10.376, 5.251, 23.069], [3.374, 6.618, 24.544], [1.628, 6.661, 22.586], [10.372, 9.061, 24.599], [3.373, 10.498, 23.074], [10.344, 9.69, 19.139], [6.873, 6.621, 24.543], [6.874, 9.062, 24.601], [8.624, 1.419, 22.591], [1.779, 1.524, 20.501], [1.625, 4.132, 22.782], [3.595, 8.482, 13.822], [3.375, 3.812, 24.599], [3.374, 5.25, 23.069], [8.623, 7.916, 24.171], [5.125, 2.667, 24.173], [3.376, 1.37, 24.544], [8.373, 1.531, 20.521], [1.62, 1.412, 22.594], [1.707, 8.171, 18.663], [3.31, 8.007, 20.726], [6.874, 10.504, 23.076], [8.63, 7.247, 16.969], [10.477, 8.2, 20.655], [2.87, 7.634, 16.339], [8.624, 2.666, 24.178], [3.404, 10.702, 20.872], [10.383, 0.536, 20.84], [6.878, 1.372, 24.551], [1.46, 3.131, 19.337], [5.224, 10.728, 18.897], [1.616, 6.978, 20.493], [9.012, 10.176, 15.601], [8.82, 5.815, 18.655], [7.936, 5.746, 15.903], [3.615, 5.722, 13.318], [0.462, 4.392, 15.598], [3.708, 10.052, 17.112], [8.64, 8.54, 15.275], [4.428, 2.579, 18.548], [6.511, 3.761, 15.396], [9.999, 4.066, 17.007], [5.032, 8.174, 18.974], [6.948, 3.979, 18.026], [1.849, 5.223, 16.292], [1.739, 6.84, 17.174], [9.236, 3.037, 19.598], [5.775, 8.782, 15.152], [0.851, 3.001, 14.937], [5.882, 6.297, 14.377], [6.958, 8.036, 20.527], [2.653, 1.838, 16.734], [1.887, 10.154, 15.291], [4.068, 1.292, 17.258]]}, "run_times": ["melt and quench of 2 cells with the learned potential PET-MAD, 64 runs (166 atoms): 2,913 to 5,235 s each on 4 vCPUs (AMD EPYC, Intel Xeon).", "r²SCAN relaxation, 128 runs (166 atoms): 122 to 1,188 s each on 16 vCPUs (AMD EPYC, Intel Xeon).", "HSE06 single point, 4 runs (166 atoms): 581 to 1,053 s each on 16 vCPUs (AMD EPYC)."]}